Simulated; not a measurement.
{"material": "amorphous Ti₇₃Ta₁₄Zn₁₃ oxide", "nominal_atomic_percent": {"O": 65.99, "Ta": 4.76, "Ti": 24.83, "Zn": 4.42}, "how_its_cells_were_made": "The learned potential PET-MAD-S 1.6 cooled 6 melts of about 99 atoms (starting temperature 2900 to 3400 K) at 63 to 76 K/ps, with its pressure corrected to DFT's, to 45% of their starting temperature, and then to 300 K in a few ps. VASP, in r²SCAN+rVV10 without spin, then relaxed each glass's atoms and volume at 0 K. Springs kept the hot anions from pairing. So fast a quench leaves more disorder than a real glass has, and the composition may really crystallise or unmix.", "cells": 6, "density": {"method": "The volume that VASP's r²SCAN+rVV10 gave after the learned potential's quench.", "known_error": "It was 4% from the measured density (root mean square) in 45 oxide glasses and dense films.", "g_per_cm3": 4.83}, "thermal_conductivity": {"method": "Calculated by the harmonic theory of Allen and Feldman, in r²SCAN+rVV10 without spin, by our plane-wave PAW DFT code. That relaxed each cell's atoms again at its volume, to 0.003 eV/Å, and found its force constants by perturbation theory, at 500 eV and Γ. They were interpolated to 4×4×4 wavevectors, with the long-ranged forces of the Born charges. A mode's diffusivity sums its couplings to the others by the heat flux, and we gave that sum's delta function a Gaussian's standard deviation of 1.2 meV, which is four spacings of the lower half of the modes. The modes have Bose–Einstein statistics, and the structure is frozen at every temperature. Anharmonicity, the long free paths of sound waves, any electrons' heat and a film's interfaces are left out.", "known_error": "It usually reads low, and it failed its check on films. For about 55 bulk oxide glasses at room temperature, it gave a median 0.8 of the measured value, and 0.65 to 1.1 for eight in ten. About a quarter of those were measured as diffusivities, which we multiplied by our own heat capacities. For 19 oxide and nitride films the median was 0.8 too, but that range was 0.5 to 1.6, and it predicted the changes between one laboratory's films no better than assuming none. In–Zn and In–Ga–Zn oxides read 0.45 to 0.75, and no oxide of Hf or Zr could be checked. Other temperatures are nearly unchecked, and the cold values can be much lower still, as Si₃N₄'s was at 100 K.", "numerical_tests": "In tests on three to fourteen oxide cells each, other k-points, a higher cutoff or HSE06 moved the value at 300 K by under 2%. Twice the atoms moved Al₂O₃'s by 2%, and SiO₂'s by −1 ± 8%. VASP's force constants, with our own sum, agreed within 3% in two cells.", "cautions": ["Some of these results are doubtful; see the notes after them."], "at_300_k_w_per_m_k": 1.04, "its_standard_error_over_the_cells": 0.02, "by_cell_at_300_k_w_per_m_k": {"1": 1.02, "2": 0.94, "3": 1.08, "4": 1.11, "5": 1.01, "6": 1.07}, "thermal_diffusivity_at_300_k_mm2_per_s": 0.396, "by_temperature_w_per_m_k": {"100 K": 0.464, "150 K": 0.681, "200 K": 0.84, "250 K": 0.955, "300 K": 1.04, "400 K": 1.14, "500 K": 1.2, "600 K": 1.24}, "notes_on_the_results": {"cautions": ["In cell 3, some interpolated modes away from Γ are imaginary, and are left out."]}}, "minimum_thermal_conductivity": {"method": "Cahill and Pohl's formula, for comparison, with the speeds of sound from Voigt's averages of VASP's r²SCAN+rVV10 elastic constants. For those a learned potential proposed how the ions follow a strain.", "known_error": "For about 75 oxides and nitrides, the value at 300 K was a median 1.0 times the measured one, and 0.7 to 1.6 for eight in ten. Such cells' Young's moduli average about a fifth under the measured ones, so the speeds are probably a tenth low.", "longitudinal_and_transverse_speeds_km_per_s": [5.89, 3.09], "at_300_k_w_per_m_k": 1.1, "at_high_temperature_w_per_m_k": 1.3}, "thermodynamics": {"method": "Our harmonic sums over the same r²SCAN+rVV10 modes of our DFT code, at constant volume.", "known_error": "They weren't checked against measurements. They leave out anharmonicity, expansion, the glass transition and the configurational entropy.", "heat_capacity_j_per_g_k": {"100 K": 0.205, "150 K": 0.324, "200 K": 0.418, "250 K": 0.489, "300 K": 0.541, "400 K": 0.609, "500 K": 0.649, "600 K": 0.673}, "vibrational_entropy_at_300_k_j_per_k_and_mole_of_atoms": 18.2, "zero_point_energy_mev_per_atom": 72.7}, "vibrations": {"method": "Our sums over the same harmonic r²SCAN+rVV10 modes and Allen–Feldman diffusivities of our DFT code, with the cells pooled. A participation ratio is 1 where all atoms share a mode's energy equally.", "known_error": "They weren't checked against measurements. In four cells of various glasses, VASP's wavenumbers agreed within about 5 cm⁻¹ (root mean square). So small a cell describes the lowest band poorly, and overstates a localised mode's participation ratio.", "columns": ["per cent of the modes", "their mean diffusivity in mm²/s", "per cent of the conductivity at 300 K", "their mean participation ratio at Γ", "per cent of the infrared intensity at Γ, by the Born charges of every cell"], "by_wavenumber_per_cm": {"0 to 50": [1.2, 1.027, 4.2, 0.12, 0.1], "50 to 100": [5.6, 0.519, 9.9, 0.21, 0.7], "100 to 150": [7.8, 0.452, 11.7, 0.34, 2.0], "150 to 200": [8.4, 0.449, 12.3, 0.43, 3.6], "200 to 250": [8.8, 0.425, 11.7, 0.46, 6.5], "250 to 300": [8.7, 0.421, 10.9, 0.46, 8.3], "300 to 350": [8.0, 0.385, 8.7, 0.45, 8.9], "350 to 400": [7.5, 0.354, 7.0, 0.44, 9.5], "400 to 450": [7.0, 0.323, 5.6, 0.41, 11.3], "450 to 500": [6.7, 0.3, 4.6, 0.38, 9.9], "500 to 550": [6.3, 0.286, 3.8, 0.35, 9.2], "550 to 600": [5.1, 0.281, 2.7, 0.32, 8.0], "600 to 650": [4.3, 0.302, 2.2, 0.31, 7.0], "650 to 700": [3.7, 0.258, 1.5, 0.29, 6.6], "700 to 750": [2.3, 0.263, 0.8, 0.28, 2.0], "750 to 800": [2.6, 0.309, 1.0, 0.27, 2.1], "800 to 850": [2.5, 0.314, 0.8, 0.24, 1.6], "850 to 900": [1.9, 0.264, 0.5, 0.16, 1.5], "900 to 950": [1.2, 0.206, 0.2, 0.1, 1.0], "950 to 1000": [0.3, 0.078, 0.0, 0.05, 0.2]}}, "dielectric_response": {"method": "Perturbation theory in r²SCAN+rVV10 by our DFT code, on a shifted 2×2×2 mesh, with the ions' part from the harmonic modes at Γ. One soft mode can dominate that part in a cell, so these are medians over every cell.", "known_error": "These weren't themselves checked against measurements. In 356 oxide cells both constants were a median 2% above those of a method in VASP, whose static constant erred by about 25% against measured oxides. That one was 1.6 to 1.8 times too high for five of nine films with much La or Zr, and only 0.4 to 0.6 of the four highest measured constants, those of Nb₂O₅, SrTa₂O₆, LaLuO₃ and a bismuth borate.", "electronic_dielectric_constant": 5.25, "static_dielectric_constant": 28.7, "mean_born_charges_e": {"O": -2.59, "Ta": 6.34, "Ti": 5.24, "Zn": 2.42}}, "run_times": ["r²SCAN+rVV10 relaxation, perturbation theory with a field and Allen–Feldman sums in our DFT code, 6 runs (97 to 101 atoms): 508 to 566 s each on 16 vCPUs (AMD EPYC)."]}